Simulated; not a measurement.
{"formula": "C14H12N2O6", "space_group": "P2_1/c", "property": "effective masses", "method": {"name": "r²SCAN+rVV10 without spin–orbit coupling or phonons, as the bare bands' conductivity masses, averaged over each edge's carriers at 300 K", "program": "The DFT code and BoltzTraP2 26.3.1"}, "notes": ["A carrier's mass is the harmonic mean over directions.", "The distance to the next band is the least at one k-point, among the states within 0.1 eV of the edge.", "Coordinates of k are in the reciprocal axes of the conventional cell.", "The remaining notes are on the crystal's structure and ground state.", "In a crystal of molecules, the gap in r²SCAN+rVV10 was typically 35 to 45% narrower than by G₀W₀ in our tests."], "values": {"electron_mass_mₑ": 8.4, "electron_masses_by_direction_mₑ": {"at 2° from the normal to the ab plane": 4.1, "at 2° from a": 13, "along b": 28}, "electron_density_of_states_mass_mₑ": 12, "effective_density_of_conduction_states_at_300_K_per_cm3": 1e+21, "conduction_bottom_at": "zone-boundary point k = (0.5, 0, 0)", "distance_to_the_next_conduction_band_eV": 0.0, "hole_mass_mₑ": 5.6, "hole_masses_by_direction_mₑ": {"at 6° from a": 2.2, "at 6° from the normal to the ab plane": 23, "along b": 24}, "hole_density_of_states_mass_mₑ": 7.3, "effective_density_of_valence_states_at_300_K_per_cm3": 5e+20, "valence_top_at": "Γ", "distance_to_the_next_valence_band_eV": 0.0}, "structure": {"cell": {"a": 9.017, "b": 7.024, "c": 12.988, "beta": 129.49}, "sites": [["C", "4e", 0.001, 0.0357, 0.1984], ["C", "4e", 0.029, 0.2086, 0.9469], ["C", "4e", 0.1129, 0.0865, 0.9111], ["C", "4e", 0.167, 0.7044, 0.6245], ["C", "4e", 0.1981, 0.0364, 0.2719], ["C", "4e", 0.2791, 0.5817, 0.7336], ["C", "4e", 0.3951, 0.527, 0.4534], ["H", "4e", 0.0625, 0.6299, 0.2734], ["H", "4e", 0.1216, 0.1982, 0.5319], ["H", "4e", 0.2346, 0.7047, 0.0975], ["H", "4e", 0.2894, 0.1273, 0.3582], ["H", "4e", 0.3344, 0.5041, 0.3499], ["H", "4e", 0.3766, 0.676, 0.4681], ["O", "4e", 0.3054, 0.0957, 0.9873], ["O", "4e", 0.4162, 0.5079, 0.0832], ["O", "4e", 0.4488, 0.1494, 0.74], ["N", "4e", 0.4842, 0.5741, 0.8082]], "relaxed_in": "r²SCAN+rVV10", "starting_structure": "a measured one from the Crystallography Open Database"}, "ground_state": {"method": "r²SCAN+rVV10", "program": "dft", "energy_above_hull_meV_per_atom": 428, "magnetic_order": "none"}, "notes_on_the_results": {"notes": ["The remaining notes are on the crystal's structure and ground state.", "Its volume ends 8% smaller than in the measured structure from which it began. The calculation leaves out thermal and zero-point expansion."], "on_the_method": {"known_error": "We have no test on crystals of molecules or on bands as narrow as its electrons' and holes', whose masses depend strongly on the functional, and whose real carriers often hop as small polarons."}}, "run_times": {"this_property": ["r²SCAN+rVV10 single point with band energies, 6 runs (68 atoms, 18 k-points): from 9 s (bands at 1 k-point) to 2.4 min (bands at 320 k-points) on 16 vCPUs (Intel Xeon), summing to 6.9 min.", "BoltzTraP2, band interpolation and Boltzmann transport (68 atoms, 8 bands, 452 irreducible k-points): 5 s on 4 vCPUs (AMD EPYC).", "Together these used 1.8 vCPU-hours."]}}